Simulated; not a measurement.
{"material": "amorphous Hf₈₄Ti₁₆ oxide", "nominal_atomic_percent": {"Hf": 28.0, "O": 66.67, "Ti": 5.33}, "how_its_cells_were_made": "The learned potential PET-MAD-S 1.6 cooled 6 melts of about 100 atoms (starting temperature 4100 to 4500 K) at 90 to 98 K/ps, with its pressure corrected to DFT's, to 45% of their starting temperature, and then to 300 K in a few ps. VASP, in r²SCAN+rVV10 without spin, then relaxed each glass's atoms and volume at 0 K. Springs kept the hot anions from pairing. So fast a quench leaves more disorder than a real glass has, and the composition may really crystallise or unmix.", "cells": 6, "density": {"method": "The volume that VASP's r²SCAN+rVV10 gave after the learned potential's quench.", "known_error": "It was 4% from the measured density (root mean square) in 45 oxide glasses and dense films.", "g_per_cm3": 8.73}, "thermal_conductivity": {"method": "Calculated by the harmonic theory of Allen and Feldman, in r²SCAN+rVV10 without spin, by our plane-wave PAW DFT code. That relaxed each cell's atoms again at its volume, to 0.003 eV/Å, and found its force constants by perturbation theory, at 500 eV and Γ. They were interpolated to 4×4×4 wavevectors, with the long-ranged forces of the Born charges. A mode's diffusivity sums its couplings to the others by the heat flux, and we gave that sum's delta function a Gaussian's standard deviation of 1.1 to 1.2 meV, which is four spacings of the lower half of the modes. The modes have Bose–Einstein statistics, and the structure is frozen at every temperature. Anharmonicity, the long free paths of sound waves, any electrons' heat and a film's interfaces are left out.", "known_error": "It usually reads low, and it failed its check on films. For about 55 bulk oxide glasses at room temperature, it gave a median 0.8 of the measured value, and 0.65 to 1.1 for eight in ten. About a quarter of those were measured as diffusivities, which we multiplied by our own heat capacities. For 19 oxide and nitride films the median was 0.8 too, but that range was 0.5 to 1.6, and it predicted the changes between one laboratory's films no better than assuming none. In–Zn and In–Ga–Zn oxides read 0.45 to 0.75, and no oxide of Hf or Zr could be checked. Other temperatures are nearly unchecked, and the cold values can be much lower still, as Si₃N₄'s was at 100 K.", "numerical_tests": "In tests on three to fourteen oxide cells each, other k-points, a higher cutoff or HSE06 moved the value at 300 K by under 2%. Twice the atoms moved Al₂O₃'s by 2%, and SiO₂'s by −1 ± 8%. VASP's force constants, with our own sum, agreed within 3% in two cells.", "at_300_k_w_per_m_k": 0.874, "its_standard_error_over_the_cells": 0.01, "by_cell_at_300_k_w_per_m_k": {"1": 0.831, "2": 0.831, "3": 0.91, "4": 0.891, "5": 0.891, "6": 0.893}, "thermal_diffusivity_at_300_k_mm2_per_s": 0.337, "by_temperature_w_per_m_k": {"100 K": 0.412, "150 K": 0.579, "200 K": 0.708, "250 K": 0.805, "300 K": 0.874, "400 K": 0.963, "500 K": 1.01, "600 K": 1.04}}, "minimum_thermal_conductivity": {"method": "Cahill and Pohl's formula, for comparison, with the speeds of sound from Voigt's averages of VASP's r²SCAN+rVV10 elastic constants. For those a learned potential proposed how the ions follow a strain.", "known_error": "For about 75 oxides and nitrides, the value at 300 K was a median 1.0 times the measured one, and 0.7 to 1.6 for eight in ten. Such cells' Young's moduli average about a fifth under the measured ones, so the speeds are probably a tenth low.", "longitudinal_and_transverse_speeds_km_per_s": [4.98, 2.56], "at_300_k_w_per_m_k": 0.96, "at_high_temperature_w_per_m_k": 1.1}, "thermodynamics": {"method": "Our harmonic sums over the same r²SCAN+rVV10 modes of our DFT code, at constant volume.", "known_error": "They weren't checked against measurements. They leave out anharmonicity, expansion, the glass transition and the configurational entropy.", "heat_capacity_j_per_g_k": {"100 K": 0.122, "150 K": 0.184, "200 K": 0.233, "250 K": 0.27, "300 K": 0.297, "400 K": 0.331, "500 K": 0.351, "600 K": 0.363}, "vibrational_entropy_at_300_k_j_per_k_and_mole_of_atoms": 19.8, "zero_point_energy_mev_per_atom": 68.8}, "vibrations": {"method": "Our sums over the same harmonic r²SCAN+rVV10 modes and Allen–Feldman diffusivities of our DFT code, with the cells pooled. A participation ratio is 1 where all atoms share a mode's energy equally.", "known_error": "They weren't checked against measurements. In four cells of various glasses, VASP's wavenumbers agreed within about 5 cm⁻¹ (root mean square). So small a cell describes the lowest band poorly, and overstates a localised mode's participation ratio.", "columns": ["per cent of the modes", "their mean diffusivity in mm²/s", "per cent of the conductivity at 300 K", "their mean participation ratio at Γ", "per cent of the infrared intensity at Γ, by the Born charges of every cell"], "by_wavenumber_per_cm": {"0 to 50": [1.7, 0.814, 5.3, 0.14, 0.1], "50 to 100": [7.9, 0.458, 14.0, 0.22, 0.8], "100 to 150": [9.9, 0.384, 14.5, 0.25, 1.3], "150 to 200": [8.7, 0.332, 10.7, 0.32, 3.4], "200 to 250": [7.7, 0.263, 7.3, 0.36, 6.4], "250 to 300": [7.5, 0.278, 7.1, 0.37, 12.4], "300 to 350": [6.9, 0.301, 6.7, 0.36, 11.4], "350 to 400": [6.6, 0.324, 6.5, 0.35, 13.3], "400 to 450": [7.1, 0.325, 6.5, 0.35, 12.2], "450 to 500": [7.0, 0.309, 5.7, 0.34, 11.0], "500 to 550": [6.6, 0.293, 4.6, 0.32, 9.1], "550 to 600": [5.6, 0.292, 3.5, 0.31, 6.6], "600 to 650": [4.5, 0.299, 2.6, 0.3, 4.3], "650 to 700": [3.1, 0.319, 1.8, 0.29, 2.3], "700 to 750": [3.5, 0.316, 1.8, 0.3, 2.3], "750 to 800": [3.1, 0.227, 1.0, 0.21, 1.5], "800 to 850": [2.0, 0.139, 0.3, 0.1, 1.1], "850 to 900": [0.6, 0.055, 0.0, 0.05, 0.5], "900 to 950": [0.1, 0.06, 0.0, 0.02, 0.1]}}, "dielectric_response": {"method": "Perturbation theory in r²SCAN+rVV10 by our DFT code, on a shifted 2×2×2 mesh, with the ions' part from the harmonic modes at Γ. One soft mode can dominate that part in a cell, so these are medians over every cell.", "known_error": "These weren't themselves checked against measurements. In 356 oxide cells both constants were a median 2% above those of a method in VASP, whose static constant erred by about 25% against measured oxides. That one was 1.6 to 1.8 times too high for five of nine films with much La or Zr, and only 0.4 to 0.6 of the four highest measured constants, those of Nb₂O₅, SrTa₂O₆, LaLuO₃ and a bismuth borate.", "electronic_dielectric_constant": 4.62, "static_dielectric_constant": 21.2, "mean_born_charges_e": {"Hf": 5.12, "O": -2.54, "Ti": 4.82}}, "run_times": ["r²SCAN+rVV10 relaxation, perturbation theory with a field and Allen–Feldman sums in our DFT code, 6 runs (99 to 102 atoms): 701 to 904 s each on 16 vCPUs (AMD EPYC)."]}